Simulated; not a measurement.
{"formula": "Tl2CuAsO4", "space_group": "P2_1", "property": "band gap under pressure", "method": {"name": "r²SCAN, from cells of slightly less and more volume with the shape and atoms relaxed, at 0 K", "program": "dft", "known_error": "In our tests of r²SCAN on nine mostly stiff crystals without moments, the gap's dE/d ln V was on average 1.0 eV from the measured one and its dE/dP 7 meV per GPa, though a soft crystal's error per GPa can be many times that."}, "notes": ["The slopes leave out spin–orbit coupling, which can change them.", "The remaining notes are on the crystal's structure and ground state.", "r²SCAN binds monovalent Cu in oxides too weakly against divalent Cu and the metal, by about 0.1 eV for each Cu atom in our test against measurement. So it makes Cu₂O unstable against CuO and Cu, though the real one is stable.", "r²SCAN puts Cu's and Ag's filled d levels too high, so such a compound's gap is typically 0.8 to 1.5 eV too narrow, and can close.", "With spin–orbit coupling a gap in r²SCAN is usually too narrow, so it needn't be nearer the real one than the gap without."], "caution": "Some of these results are doubtful; see the notes after them.", "structure": {"cell": {"a": 6.283, "b": 5.243, "c": 8.672, "beta": 98.08}, "sites": [["Tl", "2a", 0.1749, -0.0332, 0.1708], ["Tl", "2a", 0.2778, 0.5, 0.5023], ["Cu", "2a", 0.4001, 0.3792, 0.9934], ["As", "2a", 0.2153, 1.003, 0.7658], ["O", "2a", 0.0415, 0.8876, 0.8799], ["O", "2a", 0.1301, 0.959, 0.5751], ["O", "2a", 0.2384, 0.3286, 0.7997], ["O", "2a", 0.5323, 0.3781, 0.1952]], "relaxed_in": "r²SCAN", "starting_structure": "a calculated one from the Materials Project"}, "values": {"gap_slope_with_pressure_meV_per_GPa": -48.6, "gap_slope_with_log_volume_eV": 0.99, "least_direct_gap_slope_with_log_volume_eV": 1.13, "hydrostatic_bulk_modulus_GPa": 20.5}, "ground_state": {"method": "r²SCAN", "program": "dft", "energy_above_hull_meV_per_atom": 29, "band_gap_eV": 1.95, "band_gap_with_spin_orbit_eV": 1.83, "magnetic_order": "none"}, "notes_on_the_results": {"notes": ["With 2% less and more volume (steps of 0.02 in ln V), and the shape and atoms relaxed, the pressure changes by +0.45 and −0.37 GPa, which is a bulk modulus of 20.5 GPa. Each 1% of volume changes a by 0.48%, b by 0.26% and c by 0.33%, and the angles too.", "The r²SCAN gap changes by −19 meV when squeezed and by +20 meV when stretched, so dE/d ln V is 0.99 eV and dE/dP is −48.6 meV per GPa.", "The least direct gap changes by −23 meV when squeezed and by +22 meV when stretched, so its dE/d ln V is 1.13 eV and its dE/dP is −55.4 meV per GPa.", "A slope of under 1 eV in the volume is within the method's error, so even its sign is unsure.", "The remaining notes are on the crystal's structure and ground state.", "The crystal's relaxation moved far from the starting structure.", "Another structure of this formula, one from the Materials Project in space group P2_1/c, lies 11 meV per atom below the crystal."]}, "run_times": {"this_property": ["r²SCAN relaxation in a fixed cell, 9 runs (16 atoms, 144 k-points): from 25 s (1 step) to 90 s (5 steps) on 16 vCPUs (Intel Xeon), summing to 8.4 min.", "r²SCAN single point with band energies, 3 runs (16 atoms, 36 k-points): from 18 s (bands at 61 k-points) to 23 s (bands at 62 k-points) on 16 vCPUs (Intel Xeon), summing to 62 s.", "Together these used 2.5 vCPU-hours."]}}